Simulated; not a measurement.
{"formula": "Li2B10H10", "space_group": "P6_422", "property": "phonon spectrum", "method": {"name": "harmonic phonons by finite displacements in r²SCAN", "program": "The DFT code for the forces and phonopy 4.13 for the interpolation, with our own scripts for the force constants and sums", "known_error": "In our tests of r²SCAN on insulators without moments, the highest optical frequency at Γ, without any longitudinal shift, was typically 1.3% from the measured one (91 crystals) and the entropy at 298 K 1.2% (62), with nine in ten within about 6 and 4%, but one soft polar mode was 30% too low."}, "notes": ["The force constants are from frozen waves at 4 distinct wavevectors, on a superlattice that is at least 14 Å across.", "The LO–TO splitting is from Born charges and ε∞ found by perturbation theory with r²SCAN.", "The sums over the modes are given whether or not the crystal survives to each temperature, and leave out anharmonicity and thermal expansion.", "An instability between the calculated wavevectors could be missed, as could a weak one to a uniform strain.", "The Debye temperature is that of a Debye spectrum with the same mean frequency, and can lie far from the usual one, which rests on the sound waves.", "The dispersion's lines are in the reciprocal axes of the conventional cell, and run from Γ up to the wave that doubles the primitive cell. A point with * is interpolated, which is least sure for the lowest branches, and can make a real mode imaginary. At ζ = 0 the longitudinal modes have their shift for that direction. Only the lowest and the highest modes are listed, and … stands for the rest.", "The remaining notes are on the crystal's structure and ground state.", "The gap in r²SCAN is typically 20 to 30% too narrow, by our tests."], "caution": "Some of these results are doubtful; see the notes after them.", "values": {"has_imaginary_modes": null, "highest_frequency_cm-1": 2605, "optical_frequencies_at_gamma_cm-1": [39, 79, 79, 88, 114, 114, 125, 125, 135, 136, 145, 145, 153, 155, 155, 208, 229, 229, 245, 245, 251, 252, 255, 255, 262, 273, 279, 279, 300, 300, 305, 315, 315, 470, 470, 474, 488, 488, 489, 497, 498, 498, 547, 550, 550, 552, 552, 552, 589, 595, 595, 599, 602, 602, 631, 631, 634, 638, 638, 638, 641, 641, 644, 674, 674, 676, 681, 681, 685, 692, 692, 694, 698, 700, 700, 726, 726, 730, 731, 731, 734, 748, 759, 759, 761, 766, 766, 772, 778, 778, 785, 785, 788, 830, 833, 833, 838, 838, 845, 847, 848, 848, 857, 857, 862, 864, 864, 873, 878, 879, 879, 889, 889, 890, 901, 903, 903, 909, 910, 911, 911, 912, 912, 916, 916, 919, 941, 941, 942, 943, 943, 945, 952, 953, 953, 962, 962, 963, 964, 968, 968, 968, 969, 969, 1013, 1013, 1015, 1016, 1019, 1019, 1024, 1027, 1027, 1052, 1055, 1055, 1073, 1073, 1073, 1088, 1090, 1090, 1123, 1123, 1125, 2554, 2554, 2556, 2557, 2557, 2558, 2559, 2559, 2559, 2559, 2560, 2560, 2577, 2578, 2579, 2579, 2580, 2582, 2582, 2582, 2585, 2585, 2588, 2588, 2589, 2594, 2594, 2602, 2602, 2605], "frequencies_at_zone_boundary_cm-1": {"A": [22, 25, 25, 52, 71, 71, 93, 93, 117, 123, 123, 141, 142, 142, 144, 151, 151, 163, 214, 214, 241, 243, 247, 249, 249, 261, 261, 275, 275, 282, 298, 303, 303, 310, 324, 324, 468, 473, 473, 488, 489, 489, 498, 498, 498, 548, 548, 550, 552, 552, 552, 591, 591, 598, 600, 600, 603, 630, 633, 633, 638, 638, 638, 640, 643, 643, 674, 676, 676, 679, 684, 684, 691, 693, 693, 698, 698, 701, 724, 730, 730, 730, 730, 731, 752, 752, 763, 763, 764, 764, 774, 774, 781, 783, 788, 788, 831, 831, 834, 836, 843, 843, 847, 847, 848, 857, 860, 860, 862, 870, 870, 878, 878, 880, 889, 890, 890, 902, 902, 903, 910, 910, 910, 910, 912, 914, 914, 918, 918, 940, 942, 942, 943, 943, 943, 952, 953, 953, 962, 964, 964, 965, 965, 969, 969, 969, 971, 1013, 1014, 1014, 1017, 1017, 1019, 1027, 1027, 1027, 1054, 1054, 1055, 1072, 1073, 1073, 1089, 1089, 1091, 1123, 1125, 1125, 2553, 2556, 2556, 2556, 2556, 2558, 2558, 2560, 2560, 2560, 2560, 2560, 2578, 2578, 2580, 2580, 2580, 2581, 2581, 2585, 2586, 2588, 2589, 2589, 2593, 2595, 2595, 2601, 2604, 2604], "M": [39, 60, 70, 76, 96, 101, 103, 107, 115, 118, 119, 135, 136, 138, 144, 149, 156, 161, 221, 240, 242, 242, 247, 248, 254, 255, 255, 262, 264, 270, 287, 290, 295, 322, 323, 341, 470, 472, 473, 483, 486, 486, 498, 498, 498, 550, 552, 552, 552, 552, 554, 592, 594, 596, 600, 600, 602, 629, 629, 631, 636, 637, 637, 643, 645, 647, 676, 677, 677, 681, 684, 684, 691, 692, 693, 695, 696, 698, 725, 726, 729, 730, 731, 732, 750, 753, 758, 762, 763, 764, 775, 780, 780, 785, 786, 786, 823, 827, 828, 836, 837, 841, 852, 852, 856, 858, 859, 862, 865, 869, 871, 878, 879, 880, 888, 888, 889, 902, 902, 903, 909, 909, 911, 911, 911, 912, 916, 918, 918, 941, 943, 943, 943, 943, 944, 952, 952, 952, 963, 964, 964, 965, 966, 966, 967, 968, 969, 1011, 1012, 1013, 1017, 1018, 1019, 1027, 1028, 1029, 1055, 1056, 1058, 1071, 1071, 1071, 1087, 1087, 1089, 1125, 1126, 1126, 2554, 2554, 2555, 2556, 2556, 2557, 2558, 2559, 2560, 2560, 2562, 2563, 2578, 2579, 2579, 2581, 2581, 2583, 2583, 2583, 2585, 2586, 2586, 2589, 2593, 2593, 2595, 2601, 2601, 2604], "L": [41, 55, 62, 83, 90, 98, 110, 110, 117, 117, 123, 128, 138, 142, 149, 152, 152, 154, 222, 240, 241, 242, 248, 251, 251, 254, 257, 259, 264, 271, 288, 288, 296, 322, 323, 341, 470, 472, 473, 483, 486, 486, 498, 498, 498, 551, 551, 552, 552, 553, 554, 592, 594, 596, 600, 601, 602, 628, 629, 632, 636, 637, 637, 643, 644, 647, 676, 677, 677, 681, 684, 684, 691, 691, 692, 695, 697, 698, 725, 726, 729, 730, 731, 731, 750, 753, 758, 762, 763, 764, 775, 780, 781, 784, 786, 787, 823, 826, 829, 836, 836, 841, 852, 852, 856, 858, 859, 862, 865, 869, 871, 878, 879, 879, 888, 888, 889, 902, 902, 903, 909, 909, 910, 910, 912, 912, 915, 917, 918, 941, 943, 943, 943, 944, 944, 952, 952, 952, 963, 964, 964, 965, 966, 966, 967, 968, 969, 1011, 1013, 1013, 1017, 1018, 1019, 1027, 1028, 1029, 1055, 1056, 1058, 1071, 1071, 1071, 1087, 1087, 1089, 1125, 1126, 1126, 2553, 2554, 2555, 2555, 2555, 2557, 2558, 2558, 2560, 2561, 2563, 2563, 2578, 2579, 2580, 2580, 2580, 2581, 2582, 2584, 2585, 2587, 2588, 2589, 2590, 2594, 2594, 2601, 2601, 2603]}, "dispersion_cm-1": {"(ζ, 0, 0)": {"ζ = 0": [0, 0, 0, 39, 79, 79, 88, 114, 117, 125, 125, 135, 136, 145, 145, 153, 155, 155, 208, "…", 2589, 2592, 2594, 2594, 2602, 2602, 2605], "ζ = 1/4*": [29, 37, 57, 61, 94, 94, 97, 110, 116, 118, 126, 130, 137, 140, 145, "…", 2593, 2595, 2602, 2602, 2605], "ζ = 1/2": [39, 60, 70, 76, 96, 101, 103, 107, 115, 118, 119, 135, 136, 138, 144, "…", 2593, 2595, 2601, 2601, 2603]}, "(ζ, ζ, 0)": {"ζ = 0": [0, 0, 0, 39, 79, 79, 88, 114, 117, 125, 125, 135, 136, 145, 145, 153, 155, 155, 208, "…", 2589, 2592, 2594, 2594, 2602, 2602, 2605], "ζ = 1/3*": [63, 63, 80, 89, 89, 91, 95, 95, 112, 123, 131, 131, 141, 142, 142, 153, 155, 155, 231, 233, 233, 244, 244, "…", 2589, 2593, 2593, 2594, 2601, 2602, 2602], "ζ = 1/2": [39, 60, 70, 76, 96, 101, 103, 107, 115, 118, 119, 135, 136, 138, 144, "…", 2593, 2595, 2601, 2601, 2603]}, "(0, 0, ζ)": {"ζ = 0": [0, 0, 0, 39, 79, 79, 88, 114, 114, 125, 125, 135, 136, 145, 145, 153, 155, 155, 208, 229, 229, 245, 245, 252, "…", 2589, 2594, 2594, 2595, 2602, 2602, 2605], "ζ = 1/4*": [13, 14, 35, 36, 62, 90, 91, 101, 115, 116, 132, 137, 140, 142, 148, "…", 2595, 2595, 2601, 2603, 2605], "ζ = 1/2": [22, 25, 25, 52, 71, 71, 93, 93, 117, 123, 123, 141, 142, 142, 144, 151, 151, 163, 214, 214, 241, 243, "…", 2589, 2589, 2593, 2595, 2595, 2601, 2604, 2604]}}, "density_of_states": {"bin_width_cm-1": 200, "percent_of_modes": [9, 9, 10, 21, 26, 11, 0, 0, 0, 0, 0, 0, 14, 2]}, "mean_frequency_cm-1": 966, "mean_frequency_by_element_cm-1": {"Li": 265, "B": 703, "H": 1370}, "debye_temperature_of_the_mean_frequency_K": 1854, "widest_gap_cm-1": 1426, "branch_groups": [{"branches": 18, "range_cm-1": [0, 163], "kinetic_energy_percent": {"B": 79, "H": 13}}, {"branches": 18, "range_cm-1": [208, 345], "kinetic_energy_percent": {"Li": 91}}, {"branches": 3, "range_cm-1": [468, 474], "kinetic_energy_percent": {"B": 84, "H": 15}}, {"branches": 3, "range_cm-1": [483, 489], "kinetic_energy_percent": {"B": 83, "H": 17}}, {"branches": 3, "range_cm-1": [497, 498], "kinetic_energy_percent": {"B": 85, "H": 15}}, {"branches": 6, "range_cm-1": [547, 554], "kinetic_energy_percent": {"B": 83, "H": 17}}, {"branches": 6, "range_cm-1": [589, 603], "kinetic_energy_percent": {"B": 75, "H": 25}}, {"branches": 9, "range_cm-1": [628, 647], "kinetic_energy_percent": {"B": 87, "H": 13}}, {"branches": 12, "range_cm-1": [674, 701], "kinetic_energy_percent": {"B": 71, "H": 29}}, {"branches": 6, "range_cm-1": [724, 734], "kinetic_energy_percent": {"B": 61, "H": 38}}, {"branches": 6, "range_cm-1": [748, 766], "kinetic_energy_percent": {"B": 59, "H": 41}}, {"branches": 6, "range_cm-1": [772, 788], "kinetic_energy_percent": {"H": 51, "B": 49}}, {"branches": 18, "range_cm-1": [823, 880], "kinetic_energy_percent": {"H": 66, "B": 34}}, {"branches": 3, "range_cm-1": [888, 890], "kinetic_energy_percent": {"H": 62, "B": 38}}, {"branches": 12, "range_cm-1": [901, 919], "kinetic_energy_percent": {"H": 53, "B": 47}}, {"branches": 6, "range_cm-1": [940, 945], "kinetic_energy_percent": {"H": 53, "B": 47}}, {"branches": 3, "range_cm-1": [951, 953], "kinetic_energy_percent": {"B": 50, "H": 50}}, {"branches": 9, "range_cm-1": [962, 971], "kinetic_energy_percent": {"H": 58, "B": 42}}, {"branches": 9, "range_cm-1": [1011, 1029], "kinetic_energy_percent": {"H": 81, "B": 18}}, {"branches": 3, "range_cm-1": [1052, 1058], "kinetic_energy_percent": {"H": 63, "B": 37}}, {"branches": 3, "range_cm-1": [1071, 1073], "kinetic_energy_percent": {"B": 59, "H": 41}}, {"branches": 3, "range_cm-1": [1087, 1091], "kinetic_energy_percent": {"H": 63, "B": 37}}, {"branches": 3, "range_cm-1": [1123, 1127], "kinetic_energy_percent": {"B": 53, "H": 47}}, {"branches": 12, "range_cm-1": [2553, 2564], "kinetic_energy_percent": {"H": 91}}, {"branches": 18, "range_cm-1": [2577, 2605], "kinetic_energy_percent": {"H": 91}}], "zero_point_energy_meV_per_atom": 179.7, "vibrational_free_energy_meV_per_atom": {"50 K": 180, "100 K": 179, "200 K": 176, "298 K": 169, "600 K": 130, "1000 K": 37}, "vibrational_entropy_J_per_K_mol_atoms": {"50 K": 0.6, "100 K": 1.9, "200 K": 4.7, "298 K": 7.8, "600 K": 17.3, "1000 K": 26.9}, "isochoric_heat_capacity_J_per_K_mol_atoms": {"50 K": 1.1, "100 K": 2.7, "200 K": 6.0, "298 K": 9.8, "600 K": 16.9, "1000 K": 20.6}, "isochoric_specific_heat_at_298_K_J_per_g_K": 1.63, "mean_on_site_force_constant_N_per_m": {"Li": 32, "B": 437, "H": 151}, "rms_displacement_along_one_axis_at_298_K_Å": null, "rms_displacement_along_one_axis_at_0_K_Å": null, "rms_displacement_by_axis_at_298_K_Å": null}, "structure": {"cell": {"a": 7.033, "c": 14.694}, "sites": [["Li", "6f", 0.5, 0, 0.2446], ["B", "6i", 0.3486, 0.6972, 0], ["B", "12k", 0.1215, 0.4902, 0.2517], ["B", "12k", 0.1245, 0.3925, 0.3668], ["H", "6i", 0.2504, 0.5008, 0], ["H", "12k", 0.0886, 0.2711, 0.6033], ["H", "12k", 0.1931, 0.4626, 0.1823]], "relaxed_in": "r²SCAN", "starting_structure": "a measured one, of the deuterated compound, from the Crystallography Open Database"}, "ground_state": {"method": "r²SCAN", "program": "dft", "energy_above_hull_meV_per_atom": 63, "magnetic_order": "none"}, "notes_on_the_results": {"notes": ["The mode of 22 cm⁻¹ at A is within the calculation's noise of zero, and so might be imaginary.", "The optical frequencies at Γ are without the shift of the longitudinal modes, which takes none above the highest.", "The zone's boundary is listed only where a wave doubles the cell. The softest mode there has 83% of its kinetic energy on B, and moves the atoms mostly perpendicular to c.", "A mode at Γ or on the zone's boundary is too soft, beside the calculation's noise, to be sure of its frequency or that it's real, so the displacements are unsettled and may be far off, and the sums at 50 to 200 K are less sure than the rest."]}, "run_times": {"this_property": ["r²SCAN single point (66 atoms, 24 k-points): 28 s on 4 vCPUs (AMD EPYC).", "r²SCAN single point, 157 runs: from 11 s (66 atoms, 24 k-points) to 24 s (132 atoms, 12 k-points) on 16 vCPUs (AMD EPYC), summing to 46 min.", "r²SCAN DFPT permittivity and Born charges with their ground state (66 atoms, 32 k-points, further k-points of its own for the field's response): 20 s on 16 vCPUs (AMD EPYC).", "phonopy, phonon spectrum and thermal properties from given force constants (66 atoms): 19 s on 4 vCPUs (AMD EPYC).", "phonopy, phonon density of states from given force constants (66 atoms): 7 s on 4 vCPUs (AMD EPYC).", "phonopy, phonon dispersion from given force constants (66 atoms): 3 s on 4 vCPUs (AMD EPYC).", "Together these used 12 vCPU-hours."]}}